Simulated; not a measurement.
{"formula": "ZrV2", "space_group": "Fd-3m", "property": "relaxed structure and ground state", "method": {"name": "rVV10", "program": "VASP 6.6.1", "in_general": "The crystal is relaxed with density functional theory in VASP, a plane-wave PAW code, using rVV10, a nonlocal van der Waals functional, with spin. DFT starts from a learned potential's guess (PET-MAD or PET-OMat) where that lies near the starting structure, and from the starting structure too where the guess goes far. A few collinear magnetic orders are tried wherever a moment survives, and the relaxation keeps the starting symmetry unless such an order lowers it. All this is at 0 K, for perfectly ordered crystals, without zero-point energy, spin–orbit coupling or a Hubbard U. VASP gives the energies, forces and stresses, and our own optimiser moves the atoms and the cell, with the stress corrected for the finite cutoff."}, "structure": {"origin_choice": 2, "cell": {"a": 7.387}, "sites": [["Zr", "8a", 0.125, 0.125, 0.125], ["V", "16d", 0.5, 0.5, 0.5]], "relaxed_in": "rVV10", "starting_structure": "a measured one from the Crystallography Open Database", "before_relaxation": {"space_group": "Fd-3m", "origin_choice": 2, "cell": {"a": 7.439}, "sites": [["Zr", "8a", 0.125, 0.125, 0.125], ["V", "16d", 0.5, 0.5, 0.5]]}}, "values": {"volume_Å3_per_atom": 16.79, "density_g_per_cm3": 6.37, "formation_energy_eV_per_atom": 0.054, "band_gap_eV": 0.0, "magnetic_order": "none"}, "measured": ["Measured at an unlisted temperature: a = 7.439 Å (Physica Status Solidi, Sectio A: Applied Research 31, 655, 1975; COD 1539828). The relaxed volume is 2.1% smaller."], "notes_on_the_results": {"notes": ["Relaxed ZrV₂: space group Fd-3m, 6 atoms in the primitive cell, 16.79 Å³ per atom, 6.37 g/cm³", "Neighbours: Zr has 12 V at 3.06 Å and 4 Zr at 3.20 Å. V has 6 V at 2.61 Å and 6 Zr at 3.06 Å [icosahedron].", "Formation energy: 0.054 eV per atom, from hcp Zr (space group P6_3/mmc) and bcc V (space group Im-3m).", "Magnetism: no moments. No lower state came from starting with parallel or opposed spins.", "Band gap (rVV10): none, so it is a metal. The density of states at the Fermi level, averaged over about 0.1 eV, is 2.09 per eV per atom."]}, "run_times": {"this_calculation": ["VASP, rVV10 single point, 10 runs: from 35 s (6 atoms, 6×6×6 k-mesh, light settings) to 3.7 min (12 atoms, 108 k-points, spin-polarised, light settings) on 16 vCPUs, summing to 17 min.", "The learned potential PET-OMat, finite-difference Hessian to precondition DFT's relaxation (6 atoms): 8 s on 4 vCPUs (Intel Xeon).", "VASP, rVV10 relaxation (6 atoms, 6×6×6 k-mesh, 3 steps): 2.1 min on 16 vCPUs (AMD EPYC).", "VASP, rVV10 single point with band energies (6 atoms, 432 k-points, bands at 51 k-points): 74 s on 16 vCPUs (Intel Xeon).", "Together these used 5.5 vCPU-hours."]}}